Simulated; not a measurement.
{"formula": "LaAu", "space_group": "Pnma", "property": "a structure, formation energy and energy above competing phases from up to four learned potentials", "method": {"name": "a look by learned potentials, starting from the crystal as relaxed in r²SCAN", "program": "UPET 0.3.1; MACE 0.3.16; ASE 3.30", "run_in": "the learned potential PET-MAD", "as_run": ["Learned potentials relaxed the crystal again, with its symmetry kept, so the structure and all values here come from their relaxations and not from DFT's. They give no moments and no gap. This is PET-MAD's structure."], "in_general": "Up to four learned potentials, and not DFT, relax the crystal, its elements and its likeliest competing phases: PET-MAD 1.6 and PET-OMATPES, which learned r²SCAN, and PET-OMat and MACE-MPA-0, which learned PBE. The first that suits it gives the values. None has dispersion or tells magnetic orders apart. For nine in ten dense, nonmagnetic crystals, volume was within 1% of r²SCAN's, and energy above competing phases within 25 meV per atom. ASE relaxes each structure, and our own scripts compare their energies. A gas is taken as a solid, with a fixed correction to r²SCAN's gas in the potentials that learned that functional."}, "notes": ["potential | learned from | space group | volume (Å³ per atom) | formation energy (eV per atom) | height above the lowest mixture (meV per atom) | height above the formula's lowest other listed structure (meV per atom)", "Fixed settings of the potentials' relaxations of a crystal and its competing phases, unless a run says otherwise: BFGS moves the atoms and the cell together, in steps of up to 0.15 Å, until the forces are under 0.003 eV/Å or ten energies in a row lie within 0.04 meV per atom. It stops after 300 steps, or fewer in a cell of over 20 atoms, and has then settled only if its energy moved by under 2 meV per atom in the last fifth of those steps."], "structure": {"cell": {"a": 7.647, "b": 4.874, "c": 5.928}, "sites": [["La", "4c", 0.1873, 0.25, 0.1455], ["Au", "4c", 0.0406, 0.25, 0.6504]], "relaxed_in": "r²SCAN", "starting_structure": "a calculated one from the Materials Project"}, "values": {"volume_in_a_learned_potential_at_its_own_relaxed_structure_in_Å³_per_atom": 27.49, "formation_energy_in_a_learned_potential_at_its_own_relaxed_structures_in_eV_per_atom": -0.879, "energy_above_competing_phases_in_a_learned_potential_at_its_own_relaxed_structures_in_meV_per_atom": 6}, "notes_on_the_results": {"notes": ["Learned potentials relaxed the crystal again, with its symmetry kept, so the structure and all values here come from their relaxations and not from DFT's. They give no moments and no gap. This is PET-MAD's structure.", "Relaxed LaAu: space group Pnma, 8 atoms in the primitive cell, 27.49 Å³ per atom, 10.14 g/cm³", "{\"group\": \"Pnma\", \"cell\": {\"a\": 7.676, \"b\": 4.733, \"c\": 6.053}, \"sites\": [[\"La\", \"4c\", 0.1841, 0.25, 0.1455], [\"Au\", \"4c\", 0.0418, 0.25, 0.6526]]}", "Neighbours: La has 7 Au at 3.17 to 3.29 Å and 8 La (4 at 3.97, 2 at 4.04 and 2 at 4.09 Å). Au has 2 Au at 3.07 Å and 7 La at 3.17 to 3.29 Å.", "PET-MAD | r²SCAN | Pnma | 27.49 | −0.879 | −61 | 6", "PET-OMATPES | r²SCAN | Pnma | 27.60 | −0.915 | −72 | 1", "PET-OMat | PBE | Pnma | 27.85 | −0.847 | −64 | 2", "MACE-MPA-0 | PBE | Pnma | 27.88 | −0.823 | −53 | 10", "Each potential's energies are on its own scale. It relaxed the elements too, and the listed phases that were likeliest to compete: 5 compounds of other formulas and one other structure of this formula. In PET-MAD the energy above these competing phases is 6 meV per atom, which is the height above the lowest other listed structure.", "In each potential, the lowest mixture is 58% La₃Au₄ (structure by analogy, space group R-3) and 42% La₃Au₂ (structure by analogy, space group P4/mbm), by atoms. In each potential, the formula's lowest other listed structure is LaAu (from the Materials Project, space group Cmcm).", "Relaxing the crystal took 19 steps in PET-MAD, 21 steps in PET-OMATPES (from PET-MAD's result), 21 steps in PET-OMat and 19 steps in MACE-MPA-0."]}, "run_times": {"this_calculation": ["The learned potentials MACE-MPA-0, PET-MAD, PET-OMat and PET-OMATPES, relaxation in each, 12 runs: from 22 s (10 atoms) to 41 s (4 atoms) on 4 vCPUs, summing to 5.7 min."]}}